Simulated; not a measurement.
{"formula": "LiCaTa2O6F", "space_group": "Imma", "property": "orbital make-up of the electronic states", "method": {"name": "r²SCAN, with Löwdin's projections of the states", "program": "our DFT code", "known_error": "In our tests on 61 crystals, our DFT code and VASP agreed within 0.05 eV on a centre and 1 point on a share nine times in ten, but another choice of orbitals often changes a share by 10 to 60% of itself, and typically moves a centre by 0.1 eV, or by 0.3 for an early metal's d and 0.7 for a metal's p."}, "notes": ["Our DFT code projects the states on free atoms' orbitals, made orthogonal by Löwdin's method, and our own script averages over energy, so counts and shares are approximate.", "A shell's centre is the mean energy of the middle 80% of its filled states, over all its element's atoms, and its marks are the means around their 10% and 90% points. Its count includes its share of the bonds, so a formally empty shell has one too.", "What a shell has below the lowest energy that is counted, as in the 2s bands of N, O and F, is left out, so its count can be short.", "Energies are from the valence-band top, and states are counted down to −12 eV. A shell may have gaps between its marks, so its centre is a mean and needn't be a level. Weight in a distant band can pull a mark far out, and the centre too.", "The shares of the highest filled and the lowest empty state are means over any states that are degenerate with them. Those within 0.3 eV can differ, since a flatter band nearby can outweigh that state.", "The rest of the states lies in shells that aren't named, such as most elements' outer s, or in no orbital, as between the atoms. Most metals' empty p shells aren't projected on, so their neighbours' counts and shares take in part of that weight.", "The empty d shell of Ca is projected on for the shares, and not for the counts.", "The d shell of Ca is wide enough to take in part of the neighbours' states, so its weight in the filled states can be too high.", "These states are calculated without spin–orbit coupling, which would split Ta 5d.", "The remaining notes are on the crystal's structure and ground state.", "In a wide-gap oxide of Ti, V, Nb, Ta, Mo or W, the gap in r²SCAN is typically 0 to 15% below the measured edge of absorption, by our tests."], "values": {"filled_shells": {"Ta 5d": {"electrons_per_atom": 2.3, "centre_eV": -3.69, "lower_mark_eV": -5.0, "upper_mark_eV": -1.7}, "O 2p": {"electrons_per_atom": 5.0, "centre_eV": -2.21, "lower_mark_eV": -4.6, "upper_mark_eV": -0.5}, "F 2p": {"electrons_per_atom": 5.8, "centre_eV": -3.28, "lower_mark_eV": -3.7, "upper_mark_eV": -2.8}}, "shares_within_0.3_eV_of_the_valence_band_top_percent": {"O 2p": 97, "Ta 5d": 1, "the rest": 2}, "shares_within_0.3_eV_of_the_conduction_band_bottom_percent": {"Ta 5d": 84, "O 2p": 12, "Ca 3d": 1, "the rest": 4}, "shares_of_the_highest_filled_state_percent": {"O 2p": 97, "Ta 5d": 1, "Ca 3d": 1, "the rest": 1}, "shares_of_the_lowest_empty_state_percent": {"Ta 5d": 88, "O 2p": 6, "Ca 3d": 2, "the rest": 4}}, "structure": {"cell": {"a": 7.282, "b": 7.383, "c": 10.339}, "sites": [["Li", "4c", 0.25, 0.25, 0.25], ["Ca", "4a", 0, 0, 0], ["Ta", "4b", 0, 0, 0.5], ["Ta", "4d", 0.25, 0.25, 0.75], ["O", "4e", 0, 0.25, 0.4349], ["O", "4e", 0, 0.25, 0.8244], ["O", "16j", 0.1979, 0.058, 0.6237], ["F", "4e", 0, 0.25, 0.1316]], "relaxed_in": "r²SCAN", "starting_structure": "a calculated one from the Materials Project"}, "ground_state": {"method": "r²SCAN", "program": "our DFT code", "energy_above_hull_meV_per_atom": 40, "magnetic_order": "none"}, "run_times": {"this_property": ["Our DFT code, r²SCAN single point with density of states, 2 runs (22 atoms, 5×5×5 k-mesh, 10×10×10 k-mesh for the density of states): 55 to 57 s each on 16 vCPUs (Intel Xeon).", "Of these, the runs added for the analysis of the shells (methods run: r²SCAN) used 15 vCPU-minutes.", "Of these, the runs added for the analysis of the band edges (methods run: r²SCAN) used 15 vCPU-minutes.", "A calculation may also rest on runs that weren't added for it."]}}